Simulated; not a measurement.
{"formula": "Ba4SiSb4", "space_group": "P4_2/nmc", "property": "electric field gradients and quadrupole couplings", "method": {"name": "r²SCAN+rVV10", "program": "dft", "known_error": "In our tests on 74 crystals, 83 quadrupole couplings of various elements lay typically 10% from the measured ones, and within 25% four times in five, though small ones can be far off."}, "notes": ["The gradients are for atoms at rest. Vzz is the tensor's principal value of largest size. A coupling is the size of eQVzz/h, for the isotope's tabulated quadrupole moment Q (Stone, IAEA, INDC(NDS)-0833, 2021).", "Spin–orbit coupling is left out, which can move the gradients at and beside Sb. In our tests it moved some heavy elements' by next to nothing, and Bi's in Bi₂Se₃ by over half.", "The remaining notes are on the crystal's structure and ground state.", "The ground state's two gaps alone don't show whether spin–orbit coupling has inverted the bands.", "With spin–orbit coupling a gap in r²SCAN+rVV10 is usually too narrow, unless the bands are inverted, so it needn't be nearer the real one than the gap without."], "caution": "Some of these results are doubtful; see the notes after them.", "values": {"sites": {"Ba": {"Vzz_1e21_V_per_m2": -3.9, "asymmetry": 0.82, "isotope": "137Ba", "quadrupole_coupling_size_MHz": 22.3, "highest_NQR_line_MHz": 12.3}, "Si": {"Vzz_1e21_V_per_m2": 0.069, "asymmetry": 0.0}, "Sb": {"Vzz_1e21_V_per_m2": 35.4, "asymmetry": 0.27, "Vzz_axis": "towards a neighbouring Si", "isotope": "121Sb", "quadrupole_coupling_size_MHz": 465, "highest_NQR_line_MHz": 138}}}, "structure": {"origin_choice": 2, "cell": {"a": 9.898, "c": 7.165}, "sites": [["Ba", "8g", 0.25, 0.015, 0.5585], ["Si", "2a", 0.75, 0.25, 0.75], ["Sb", "8g", 0.25, 0.5254, 0.051]], "relaxed_in": "r²SCAN+rVV10", "starting_structure": "a calculated one from the Alexandria database"}, "ground_state": {"method": "r²SCAN+rVV10", "program": "dft", "energy_above_hull_meV_per_atom": 33, "magnetic_order": "none"}, "notes_on_the_results": {"notes": ["By Löwdin's projections, Sb's p orbital along the axis of Vzz holds 0.99 electrons, and the two across it 1.42 each on average. These counts move charge from anions to cations, so they compare only between sites with like neighbours, and to about 0.03 electron. In our tests such counts followed large changes of a gradient, but not always those of about 10%.", "Where the asymmetry is near 1, Vzz's sign and axis say little.", "The remaining notes are on the crystal's structure and ground state.", "In r²SCAN+rVV10, a gap as narrow as this crystal's is often half the real one, or less."]}, "run_times": {"this_property": ["r²SCAN+rVV10 single point with electric field gradients (18 atoms, 54 k-points): 48 s on 4 vCPUs (Intel Xeon).", "r²SCAN+rVV10 single point (18 atoms, 54 k-points): 90 s on 4 vCPUs (Intel Xeon).", "Together these used 9.2 vCPU-minutes."]}}